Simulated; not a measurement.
{"title": "the first reaction of H₂O₂ near the Si–Si back bond of (*Ge)(*GeH)(*Si)SiH, on Si₀.₅Ge₀.₅(100)-(2×1), with one H on each dimer atom, at site 2", "sort": "an etchant's first reaction at a bond", "process": "chemical etching, by neutral molecules or atoms in a vacuum, with no ions, light or solvent", "equation": "the surface + H₂O₂(g) → H₂O (near the surface, with no covalent bond to it) + O (on its neighbour Si42 and a further Ge50), with the surface's Si42–Ge50 parted", "notation": "A star marks an atom that is bound to the rest of the solid, a dot a dangling bond, and (g) one molecule or atom in the gas.", "surface": "Si₀.₅Ge₀.₅(100)-(2×1), with one H on each dimer atom.", "molecules": ["H₂O₂, hydrogen peroxide"], "method": {"slab": "The slab was cut from the bulk crystal, with 7 atomic layers and an H-capped back. The lowest 2 layers and their H are held. For this record DFT relaxed all but the 32 held atoms of the slab's 80 (Ge₂₈Si₂₈H₂₄), in a periodic cell of 11.07 by 11.07 Å at 90° (1.22 nm²) that is 27.5 Å high. The cell's sides and the held atoms' places were set beforehand, with our DFT code, another plane-wave PAW code.", "dft": "Plane-wave PAW DFT in VASP 6.6.1, with a cutoff of 500 eV, a 2×2 mesh of k-points shifted from Γ by 0.5 and 0.5 of a step, Gaussian smearing of 0.01 eV and a dipole correction. Each gas is one molecule in a box, at the same cutoff. The PAW datasets are VASP's Ge_GW, H_GW, O_GW_new and Si, whose projectors are applied in real space on slabs. Structures were converged on r²SCAN+rVV10's own forces, to 0.03 eV/Å unless a doubt says otherwise, by our optimiser, in which a learned potential only chooses the next point. Each energy is then a single point from a fresh start, with its total moment held at a whole number. Where a closed shell on a slab had orbitals that polarise easily, or a narrow gap, a start with opposed moments was tried too, and a triplet if that won, if the gap was narrow or, in r²SCAN+rVV10, if one atom had filled and empty levels close together. A molecule with a small gap was tried at other total moments. Other methods began from r²SCAN+rVV10's moments, and on a slab kept an open shell's total. The lowest state is given, and that search can miss a lower one. The values in HSE06-D3(BJ), rev-vdW-DF2 and RPBE are such single points on r²SCAN+rVV10's structures, and not those methods' own minima or saddles. RPBE has no dispersion term, so can put a state that dispersion binds, as it does a large adsorbed molecule, far too high. Short launches in RPBE start each run, seed its spins, and print the charges of r²SCAN+rVV10's orbitals, which they then hold still. Their energies and forces, of which VASP can warn, aren't used. HSE06's exact exchange is on VASP's coarser grid (PRECFOCK = Fast), which by an estimate puts about 1% of such cases off by 0.02 to 0.05 eV, or over 10% of a small value.", "search": "Paths were searched with the potential PET-MAD (PET-MAD-S 1.6, learned from r²SCAN without spin), with D3(BJ) added. From 3 choices of reacting atoms it relaxed 98 poses with the bonds half made, tried to climb from 16 of them to saddles, and drove the bonds from 10 other starts, and found 21 paths, repeats included. The choices were of these sorts: end on; side on. 6 of the lowest paths were then tried in DFT. The record gives one that runs downhill from the gas if there is one, and otherwise the lowest, preferring those without side reactions. Each saddle has a negative curvature in DFT, and was followed down on both sides. A lower path, or another reaction altogether, may exist. Any barrier between the gas and the path's start wasn't searched for in DFT. Beside those counts, a second search from 38 new starts, with another learned potential, offered DFT no further path. Paths that begin after some other reaction were refused.", "clusters": "A value “on a cluster” is the slab's in HSE06-D3(BJ), plus the named method's less HSE06-D3(BJ)'s on H18Ge3O2Si6, which is cut from each structure around the reacting atoms, with H on its 12 cut bonds. A gas is its own cluster. Those runs are PySCF's, all-electron and scalar-relativistic (X2C), with density fitting and no counterpoise correction. The functionals are in x2c-TZVPPall with added diffuse functions, and the VV10 and rVV10 terms are evaluated on densities that were converged without them. Whatever the cluster leaves out, such as most of a molecule's binding by dispersion, stays the hybrid's. As a test of the cut, the change from r²SCAN+rVV10 to HSE06-D3(BJ) in the barrier differs by 0.05 eV between cluster and slab, or 7% of that value. In six steps of deposition, ωB97M-V's values on a cluster lay a mean 0.07 eV (6%) from its values on the whole slab in our DFT code, mostly binding more, and 0.19 eV (25%) for one adsorption.", "zero_point_terms": "They are harmonic, from the vibrations of 11 atoms at and around the reacting bonds, with all the others held. DFT's are from central differences of 0.03 Å, which soften the turning of an X–H, so that a free H₂'s or HF's reads up to about 200i cm⁻¹. "}, "known_errors": ["Where 17 saddles from the same search were set against experiments, mostly for small molecules on silicon and metals, r²SCAN+rVV10's energy from the gas was off by 0.38 eV on average (70% of their mean size), and too low in 16. Against seven measured activation energies of eliminations from silanes, halodisilanes and germanes in the gas, r²SCAN+rVV10 with zero-point terms was off by 0.18 eV on average (8%), and missed our mark on the changes between like reactions (0.28 eV off, or about 100% of their mean size). On those molecules ωB97M-V (7%) and CCSD(T) (5%) met our marks. The highest step of one atom's removal didn't predict the measured activation energies of eight whole etches of Si and SiO₂, and missed our mark. Three of those, all by halogens or their atoms, had a stage for which no path to a stable product was found, and the other five were off by 0.8 eV on average (about 80%). These checks, and any counts of repeated searches, are from calculations in our DFT code, another code. The quickest 26 of 28 steps that were searched afresh in both codes had the same sort of outcome, though in one a search found only a part of the path. Their r²SCAN+rVV10 barriers and other energies differed by a mean 0.018 eV (under 2%), and by at most 0.05 eV but for two reaction energies (0.13 and 0.28 eV), whose searches probably found different products. The other 2 weren't compared.", "In a random 44 steps with a whole barrier, a harder search from another seed moved that by a mean 0.04 eV (3%), and lowered no highest saddle by over 0.05 eV, but in two it found only a barrier 0.3 or 0.5 eV (5 or 48%) higher. Of eight with a partial or stray path, it lowered one by 1.05 eV (75% of those barriers' mean). Of 11 with no barrier, it gave a saddle in one. ", "Energies are electronic ones, extrapolated to no smearing, with no zero-point, thermal or entropy terms and no spin–orbit coupling. They hold for this slab and coverage, and the slab's size wasn't varied for this case.", "Only this bond was searched, so the etchant may react more easily at another. "], "doubts": ["The alloy is one random arrangement, with each layer half Ge and every dimer Si–Ge, whereas Ge gathers at a real face.", "Some of these results are doubtful; see the notes after them."], "reacting_bonds": {"mechanism_searched": "A search for the cleavage of just this bond found no path from the whole etchant and surface. So this one asked only for one O–O bond's parting beside it, and the equation tells what followed.", "how_the_search_began": "end on", "bonds_to_break": ["O81–O82"], "pairs_that_the_search_drew_together": ["Si42–O81"]}, "outcome": "One saddle was found on the path.", "values": [{"quantity": "barrier", "definition": "The energy of the saddle less that of the adsorbed complex. The path itself starts 0.13 eV above the latter, and no barrier between those two was calculated.", "eV": {"r²SCAN+rVV10": 0.7, "HSE06-D3(BJ)": 1.12, "rev-vdW-DF2": 0.52, "RPBE": 0.81, "ωB97M-V on a cluster": 1.33}, "agreement": "The slab's 3 methods with dispersion span 0.60 eV, or 86% of r²SCAN+rVV10's value.", "zero_point_term_to_add_eV": {"r²SCAN+rVV10": -0.08}}, {"quantity": "saddle's energy from the gas", "definition": "The energy of the saddle less that of the reactants apart. It's negative where the saddle lies below the gas's level.", "eV": {"r²SCAN+rVV10": 0.39, "HSE06-D3(BJ)": 0.85, "rev-vdW-DF2": 0.24, "RPBE": 0.96, "ωB97M-V on a cluster": 1.05}, "agreement": "The slab's 3 methods with dispersion agree on the sign, and span 0.61 eV, or 156% of r²SCAN+rVV10's value. RPBE, without dispersion, has the same sign as r²SCAN+rVV10.", "zero_point_term_to_add_eV": {"r²SCAN+rVV10": -0.04}}, {"quantity": "reverse barrier", "definition": "The energy of the saddle less that of the path's end.", "eV": {"r²SCAN+rVV10": 4.63, "HSE06-D3(BJ)": 4.91, "rev-vdW-DF2": 4.18, "RPBE": 4.24, "ωB97M-V on a cluster": 5.31}, "agreement": "The slab's 3 methods with dispersion span 0.73 eV, or 16% of r²SCAN+rVV10's value.", "zero_point_term_to_add_eV": {"r²SCAN+rVV10": -0.08}}, {"quantity": "largest rise", "definition": "Each method's own largest rise from one state to a later one, between the reactants and the products, among the states that it calculated. In r²SCAN+rVV10 it's from the adsorbed complex to the saddle.", "eV": {"r²SCAN+rVV10": 0.7, "HSE06-D3(BJ)": 1.12, "rev-vdW-DF2": 0.52, "RPBE": 0.96, "ωB97M-V on a cluster": 1.33}, "agreement": "The slab's 3 methods with dispersion span 0.60 eV, or 86% of r²SCAN+rVV10's value.", "zero_point_term_to_add_eV": {"r²SCAN+rVV10": -0.08}}, {"quantity": "adsorption energy", "definition": "The energy of the adsorbed complex less that of the reactants apart. It's negative where the gas binds, before it reacts. Only places near the reacting sites were searched.", "eV": {"r²SCAN+rVV10": -0.31, "HSE06-D3(BJ)": -0.27, "rev-vdW-DF2": -0.28, "RPBE": 0.15, "ωB97M-V on a cluster": -0.29}, "agreement": "The slab's 3 methods with dispersion agree on the sign, and span 0.04 eV, or 13% of r²SCAN+rVV10's value. RPBE, without dispersion, has the opposite sign to r²SCAN+rVV10.", "zero_point_term_to_add_eV": {"r²SCAN+rVV10": 0.03}}, {"quantity": "reaction energy", "definition": "The energy of the path's end less that of the reactants apart. It's negative where the step releases energy. The product is the minimum in which this path ends, and may not be the lowest.", "eV": {"r²SCAN+rVV10": -4.24, "HSE06-D3(BJ)": -4.06, "rev-vdW-DF2": -3.94, "RPBE": -3.28, "ωB97M-V on a cluster": -4.26}, "agreement": "The slab's 3 methods with dispersion agree on the sign, and span 0.30 eV, or 7% of r²SCAN+rVV10's value. RPBE, without dispersion, has the same sign as r²SCAN+rVV10.", "zero_point_term_to_add_eV": {"r²SCAN+rVV10": 0.04}}], "rate_constants": {"about": "log₁₀ of rates in s⁻¹ over one saddle at one site, by harmonic transition-state theory. Each takes its method's energies, and r²SCAN+rVV10's quantum vibrations of the atoms that the zero-point terms cover, with those under 50 cm⁻¹ raised to that. The spread is that of the methods with dispersion. It isn't the whole error, since tunnelling, other paths, anharmonic motion and the other atoms' entropy are left out. None is given where a barrier is too low for the theory, or from a molecule that the method binds by under 3kT. They haven't been checked against measurements, and aren't rates of growth or etching.", "tables": [{"of": "From the gas over the saddle. It's for a free site and an ideal gas at 1 Torr, and holds while adsorbed molecules mostly desorb again. None is given where they would mostly fill the site.", "rates": [{"celsius": 25, "log10_per_second": {"r²SCAN+rVV10": -3.8, "HSE06-D3(BJ)": -11.6, "rev-vdW-DF2": -1.3, "RPBE": -13.4, "ωB97M-V on a cluster": -14.9}, "spread_in_decades": 13.6}, {"celsius": 250, "log10_per_second": {"r²SCAN+rVV10": -0.9, "HSE06-D3(BJ)": -5.4, "rev-vdW-DF2": 0.5, "RPBE": -6.4, "ωB97M-V on a cluster": -7.3}, "spread_in_decades": 7.8}, {"celsius": 600, "log10_per_second": {"r²SCAN+rVV10": 0.8, "HSE06-D3(BJ)": -1.8, "rev-vdW-DF2": 1.7, "RPBE": -2.5, "ωB97M-V on a cluster": -3.0}, "spread_in_decades": 4.7}]}, {"of": "From the adsorbed complex over the saddle. The molecule can desorb instead, so this doesn't rank gases by how readily they react.", "rates": [{"celsius": 25, "log10_per_second": {"r²SCAN+rVV10": 1.5, "HSE06-D3(BJ)": -5.5, "rev-vdW-DF2": 4.6, "RPBE": null, "ωB97M-V on a cluster": -9.1}, "spread_in_decades": 13.7}, {"celsius": 250, "log10_per_second": {"r²SCAN+rVV10": 6.3, "HSE06-D3(BJ)": 2.2, "rev-vdW-DF2": 8.0, "RPBE": null, "ωB97M-V on a cluster": 0.2}, "spread_in_decades": 7.8}, {"celsius": 600, "log10_per_second": {"r²SCAN+rVV10": 8.8, "HSE06-D3(BJ)": 6.4, "rev-vdW-DF2": 9.9, "RPBE": null, "ωB97M-V on a cluster": 5.2}, "spread_in_decades": 4.7}]}, {"of": "Backwards from the path's end over the saddle.", "rates": [{"celsius": 25, "log10_per_second": {"r²SCAN+rVV10": -64.2, "HSE06-D3(BJ)": -68.9, "rev-vdW-DF2": -56.6, "RPBE": -57.6, "ωB97M-V on a cluster": -75.6}, "spread_in_decades": 19.0}, {"celsius": 250, "log10_per_second": {"r²SCAN+rVV10": -30.9, "HSE06-D3(BJ)": -33.6, "rev-vdW-DF2": -26.6, "RPBE": -27.1, "ωB97M-V on a cluster": -37.4}, "spread_in_decades": 10.8}, {"celsius": 600, "log10_per_second": {"r²SCAN+rVV10": -13.2, "HSE06-D3(BJ)": -14.8, "rev-vdW-DF2": -10.6, "RPBE": -10.9, "ωB97M-V on a cluster": -17.1}, "spread_in_decades": 6.5}]}]}, "states": {"about": "All of these are r²SCAN+rVV10's, unless a key names another method. An atom's number is its place in the cell, and a bonded neighbour is any atom within about 1.3 times the sum of the covalent radii, which at a saddle can be a mere contact. Energies count from the surface before the step, with any arriving gas far away. An imaginary wavenumber is from DFT's curvature along a direction that the optimiser's model gave, so its size is roughly a lower limit. Stiff vibrations are the harmonic ones above 1300 cm⁻¹, of the atoms around the reacting bonds alone. A slab's gap and edges are those of the whole thin slab at its k-points, surface states and underside included, so they aren't the material's own. Those points omit Γ, so they can overstate even the slab's gap, and serve only to compare states. Where a molecule has no bound empty level, its LUMO is a state of its box. The dipole is the whole cell's, and is positive where its positive end is on top. Bader's charges are left out where their basins were doubtful, and on a slab with covalent bonds between like atoms, where their signs can mislead. Hirshfeld's are on another scale, and are usually several times smaller. ", "in_order": [{"state": "the surface before the step", "is": "a minimum", "stiff_vibrations_per_cm": [2084, 2156], "bonded_neighbours_Å": {"Si42": "Si37 2.36, Si49 2.36, Si34 2.39, Ge50 2.41"}, "hirshfeld_charges_e": {"Si42": 0.0}, "gap_eV": {"r²SCAN+rVV10": 1.68, "HSE06-D3(BJ)": 2.07}, "band_edges_from_the_vacuum_eV": {"r²SCAN+rVV10": {"highest_filled": -5.06, "lowest_empty": -3.37}, "HSE06-D3(BJ)": {"highest_filled": -5.26, "lowest_empty": -3.19}}, "dipole_e_Å": 0.01}, {"state": "the arriving gas", "is": "a molecule of H₂O₂", "lengths_Å": {"O81–O82": 1.45}, "stiff_vibrations_per_cm": [1326, 1430, 3721, 3733], "bonded_neighbours_Å": {"O81": "H83 0.97, O82 1.45", "O82": "H84 0.97, O81 1.45"}, "hirshfeld_charges_e": {"O81": -0.16, "O82": -0.16}, "homo_lumo_gap_eV": {"r²SCAN+rVV10": 5.91, "HSE06-D3(BJ)": 7.35}}, {"state": "the adsorbed complex", "is": "a minimum off the path, the lowest that was found with the gas whole, which may lie at another site", "energy_eV": -0.31, "lengths_Å": {"O81–O82": 1.45, "H83–H74": 1.8, "H84–H75": 1.93}, "stiff_vibrations_per_cm": [1349, 1417, 2026, 2187, 3595, 3628], "bonded_neighbours_Å": {"H74": "Ge50 1.56", "H75": "Si51 1.50", "O81": "H83 0.97, O82 1.45", "O82": "H84 0.97, O81 1.45", "H83": "O81 0.97", "H84": "O82 0.97"}, "hirshfeld_charges_e": {"H74": -0.07, "H75": -0.07, "O81": -0.14, "O82": -0.13, "H83": 0.12, "H84": 0.12}, "gap_eV": {"r²SCAN+rVV10": 1.68, "HSE06-D3(BJ)": 2.07}, "dipole_e_Å": -0.08}, {"state": "the path's start", "is": "a minimum", "energy_eV": -0.19, "lengths_Å": {"O81–O82": 1.46, "Si42–O81": 3.41}}, {"state": "the saddle", "is": "a saddle", "energy_eV": 0.39, "lengths_Å": {"O81–O82": 1.71, "Si42–O81": 2.03}, "imaginary_wavenumber_per_cm": 362, "stiff_vibrations_per_cm": [2069, 2132, 3620, 3709], "bonded_neighbours_Å": {"Si42": "O81 2.03, Si49 2.36, Si34 2.41, Si37 2.46, Ge50 2.52", "O81": "H83 0.98, Si42 2.03", "O82": "H84 0.97"}, "hirshfeld_charges_e": {"Si42": 0.05, "O81": -0.11, "O82": -0.18}, "gap_eV": {"r²SCAN+rVV10": 0.97, "HSE06-D3(BJ)": 1.48}, "dipole_e_Å": 0.09}, {"state": "the path's end", "is": "a minimum", "energy_eV": -4.24, "lengths_Å": {"O81–O82": 2.75, "Si42–O81": 1.65}, "stiff_vibrations_per_cm": [1635, 2094, 2144, 3542, 3826], "bonded_neighbours_Å": {"Si42": "O81 1.65, Si49 2.34, Si34 2.38, Si37 2.38", "O81": "Si42 1.65, Ge50 1.82", "O82": "H84 0.96, H83 0.97"}, "hirshfeld_charges_e": {"Si42": 0.15, "O81": -0.3, "O82": -0.28}, "gap_eV": {"r²SCAN+rVV10": 1.72, "HSE06-D3(BJ)": 2.13}, "dipole_e_Å": 0.0, "other_bonds_since_the_reactants": "Ge50–O81 and O82–H83 formed, and Si42–Ge50 and O81–H83 parted"}]}, "structures": {"about": "Positions in Å of the reacting groups and the atoms that hold them, with the vacuum along +z. The minima and saddles are r²SCAN+rVV10's. The slab is periodic in its plane, so two bonded atoms may be printed a cell apart.", "the path's start": "Si34 5.53 8.30 12.69; Si37 8.27 5.55 12.38; Si42 7.00 6.85 13.90; Si49 6.07 5.07 15.14; Ge50 8.85 7.77 15.14; O81 6.22 8.28 16.90; O82 4.77 8.22 16.75; H83 6.32 9.22 17.13; H84 4.56 7.53 17.40", "the saddle": "Si34 5.52 8.28 12.68; Si37 8.24 5.62 12.45; Si42 6.91 6.90 14.08; Si49 6.07 4.98 15.16; Ge50 8.98 7.79 15.21; O81 6.41 7.91 15.76; O82 4.81 8.07 16.36; H83 6.54 8.88 15.69; H84 4.91 7.39 17.04", "the path's end": "Si34 5.49 8.29 12.64; Si37 8.28 5.61 12.43; Si42 6.82 6.78 13.90; Si49 5.96 4.97 15.10; Ge50 9.29 7.96 15.48; O81 7.53 7.59 15.16; O82 5.32 8.37 16.60; H83 6.19 8.12 16.24; H84 5.05 7.60 17.11"}, "notes_on_the_results": {"doubts": ["By the path's end, Si42–Ge50 and O81–H83 parted too. The search didn't ask for that, and the energies include it."]}, "run_times": ["search for the step's paths with the learned potential PET-MAD and D3(BJ), 2 runs (84 atoms): 2,195 to 5,641 s each on 16 vCPUs (AMD EPYC).", "starts for a second search with the learned potential PET-MAD and D3(BJ), 2 runs (84 atoms): 148 to 247 s each on 8 vCPUs (AMD EPYC, Intel Xeon).", "searches for saddles and their ends with a learned potential, and not DFT, 2 runs (84 atoms): 50 to 268 s each on one shared H100.", "search for the lowest product with the learned potential PET-MAD and D3(BJ) (84 atoms): 260 s on 16 vCPUs (AMD EPYC).", "single points of a molecule or a capped cluster in HSE06-D3(BJ), ωB97M-V, r²SCAN+rVV10, in a triple-zeta basis, in PySCF, 4 runs (25 to 29 atoms): 254 to 382 s each on 16 vCPUs (AMD EPYC, Intel Xeon).", "single points of a molecule or a capped cluster in HSE06-D3(BJ), ωB97M-V, r²SCAN+rVV10, in a triple-zeta basis, in PySCF (4 atoms): 19 s on 8 vCPUs (Intel Xeon).", "search for open lines to the bond with the learned potential PET-MAD and D3(BJ) (84 atoms): 743 s on 16 vCPUs (AMD EPYC).", "search for an intact product with the learned potential PET-MAD and D3(BJ) (84 atoms): 314 s on 16 vCPUs (Intel Xeon)."]}